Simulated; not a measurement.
{"material": "amorphous Ge₄₁Se₅₉", "family": "selector and phase-change alloys", "design": {"base": "Ge", "second": "Se", "second_percent": 59, "third": null, "third_percent": 0, "fourth": null, "fourth_percent": 0}, "nominal_atomic_percent": {"Ge": 41.0, "Se": 59.0}, "method": "One cell of this glass, which learned potentials quenched from the melt and DFT then relaxed. One cell's values scatter about the glass's. The melts were cooled under a load, which was chosen to bring six trial glasses near their measured densities. So fast a quench leaves more disorder than a real glass has, and the composition may really crystallise or unmix. VASP then calculated the cells in r²SCAN+rVV10 at one k-point, without spin. A cell counts as relaxed if no force is over 0.15 eV/Å. A learned potential proposes how the ions follow a strain or a field, and directions in which it slides are pinned. That can leave one cell's modulus a fifth too high. The moduli are Voigt's averages, an upper bound. Neighbours are counted within 0.4 Å of the sum of their covalent radii but not across four-membered rings, and their means are over the atoms. The mean bond length averages each kind of bond's median. The formation energy is from the elements' crystals and molecules, whose runs had their own cutoff and k-meshes, with no correction. The electrons' responses are plain r²SCAN's. The spectrum is of independent electrons on a finer mesh, with the empty bands raised by HSE06's shift. Tauc's line is fitted where α is 100,000 to 400,000 per cm. The index is at 1550 nm, from that spectrum alone. The index leaves out the defects' absorption, below the Tauc gap or under 0.25 eV in r²SCAN. A nearly gapless cell's index can be a fifth from the others'.", "check_against_measurements": {"summary": "Against measurements on chalcogenide films and glasses, this method's mean error, and its root-mean-square error in a change, were: density 3% low and 4% (32 cases, and 1 with no value); Young's modulus 14% low and 20% (32 cases); index 7% high and 11% (18 cases); dielectric constant κ 4% high and 24% (8 cases, and 2 with no value); Tauc gap 22% low and 29% (27 cases). Over amorphous materials of all sorts, they were 1% high and 2% for 50 bond lengths, and 1% high and 13% for 53 coordination numbers. Between like materials the Tauc gap did no better than predicting no change. There were too few cases to judge dielectric constant κ. No formation energy or thermal conductivity was compared.", "properties": {"density": {"bar": "met", "least_change_taken_as_resolved": "10%"}, "Young's modulus": {"bar": "missed, with an error in a change of 20%, against a bar of 13% and 44% for predicting no change", "least_change_taken_as_resolved": "22%"}, "refractive index": {"bar": "missed, with an error in a change of 11%, against a bar of 3.5% and 22% for predicting no change", "least_change_taken_as_resolved": "13%"}, "mean bond length": {"bar": "missed, with an error in a change of 2.7% among films, against a bar of 2% and 22% for predicting no change", "least_change_taken_as_resolved": "4%"}, "mean coordination number": {"bar": "missed, with an error in a change of 13% (15% among films), against a bar of 10% and 69% for predicting no change", "least_change_taken_as_resolved": "17%"}}, "failed": {"Tauc gap, between like materials": "an error in a change of 29%, against a bar of 9% and 24% for predicting no change"}}, "atoms_in_the_cell": {"Ge": 41, "Se": 59}, "density_g_per_cm3": 4.5, "youngs_modulus_gpa": 22.442, "mean_coordination": 2.78, "mean_bond_length_angstrom": 2.425, "formation_energy_ev_per_atom": -0.172, "static_dielectric_constant": 13.344, "refractive_index": 2.821, "tauc_gap_ev": 1.389, "bulk_modulus_gpa": 17.984, "shear_modulus_gpa": 8.685, "electronic_dielectric_constant": 7.631, "hse06_gap_between_levels_at_gamma_ev": 1.592, "failures": [], "structure_from_the_learned_potential": {"cubic_cell_side_angstrom": 14.053, "positions_angstrom": {"Ge": [[5.39, 11.85, 3.507], [7.346, 10.341, 6.268], [0.348, 0.569, 7.44], [4.612, 3.337, 6.628], [13.4, 7.899, 10.019], [6.472, 11.91, 9.698], [8.002, 6.68, 6.514], [5.026, 6.365, 7.912], [11.572, 12.65, 11.355], [4.054, 8.324, 2.173], [3.357, 2.752, 0.682], [10.907, 8.005, 2.398], [5.183, 11.359, 13.908], [0.618, 10.247, 12.187], [7.006, 8.669, 9.703], [13.698, 4.449, 12.01], [1.238, 4.791, 8.709], [7.147, 7.945, 13.244], [13.994, 8.219, 4.9], [2.81, 8.922, 11.737], [5.837, 0.925, 13.305], [11.332, 6.016, 5.06], [13.092, 10.308, 1.864], [4.007, 8.985, 5.605], [4.058, 6.188, 13.738], [2.125, 10.458, 2.757], [6.566, 0.381, 6.397], [11.795, 4.796, 10.224], [1.845, 1.972, 5.154], [11.617, 11.628, 6.082], [13.592, 11.231, 8.857], [9.869, 2.876, 4.566], [9.791, 6.337, 12.659], [10.244, 0.88, 8.576], [0.146, 1.716, 2.017], [6.829, 1.381, 3.029], [13.383, 1.722, 9.417], [7.302, 0.977, 10.067], [11.853, 0.852, 0.415], [11.914, 4.446, 1.175], [8.595, 13.476, 5.05]], "Se": [[6.498, 9.559, 0.832], [11.296, 11.034, 8.545], [4.996, 6.025, 1.818], [5.422, 7.06, 11.955], [5.19, 14.034, 9.825], [2.585, 7.475, 4.513], [8.684, 14.049, 2.684], [10.706, 14.05, 6.039], [12.538, 9.173, 11.808], [8.964, 11.105, 4.743], [6.243, 8.781, 4.79], [0.975, 6.309, 10.848], [10.38, 4.943, 3.004], [3.407, 4.21, 12.737], [3.768, 12.246, 1.613], [4.03, 11.102, 11.915], [3.335, 11.224, 4.962], [8.216, 6.199, 0.384], [12.002, 6.372, 13.699], [8.626, 9.341, 7.975], [0.093, 1.041, 13.807], [5.672, 5.554, 5.791], [0.207, 12.316, 6.83], [0.298, 12.339, 10.837], [8.737, 13.121, 9.968], [7.176, 6.198, 8.959], [0.734, 9.202, 8.594], [5.909, 11.996, 7.167], [9.831, 4.743, 6.438], [0.092, 4.124, 1.964], [4.198, 8.609, 8.008], [8.238, 2.369, 8.411], [8.904, 8.532, 11.708], [2.698, 0.9, 7.126], [2.479, 7.953, 0.082], [7.373, 3.074, 4.544], [13.573, 7.984, 2.365], [0.032, 11.551, 3.587], [3.523, 0.841, 13.089], [9.522, 4.656, 11.021], [11.885, 1.053, 11.117], [11.63, 6.852, 8.937], [2.045, 0.8, 3.087], [3.807, 4.571, 8.897], [13.605, 5.759, 5.375], [7.287, 2.279, 12.02], [10.723, 8.264, 4.949], [6.091, 2.542, 1.091], [1.174, 2.861, 10.39], [6.957, 12.911, 13.592], [5.1, 0.242, 4.263], [0.438, 11.355, 0.24], [11.995, 3.296, 8.303], [13.583, 1.906, 5.657], [10.691, 2.882, 13.968], [10.798, 10.394, 1.668], [10.664, 13.104, 13.646], [12.145, 0.835, 2.774], [2.875, 4.044, 5.03]]}}, "structure_relaxed_by_dft": {"cubic_cell_side_angstrom": 14.125, "positions_angstrom": {"Ge": [[5.366, 11.928, 3.514], [7.336, 10.388, 6.303], [0.357, 0.522, 7.483], [4.629, 3.495, 6.771], [13.381, 7.826, 10.124], [6.552, 12.029, 9.535], [7.938, 6.673, 6.673], [5.042, 6.534, 7.986], [11.835, 12.596, 11.478], [4.146, 8.376, 2.112], [3.361, 2.775, 0.66], [11.084, 7.915, 2.216], [5.118, 11.437, 14.023], [0.699, 10.128, 12.167], [6.643, 9.416, 9.951], [13.6, 4.405, 12.181], [1.132, 4.852, 8.812], [7.293, 8.35, 13.221], [14.036, 8.353, 4.929], [2.948, 8.83, 11.777], [5.856, 0.902, 13.391], [11.295, 6.092, 5.007], [13.228, 10.295, 1.765], [3.946, 9.065, 5.599], [4.326, 6.202, 13.815], [2.151, 10.463, 2.758], [6.652, 0.484, 6.377], [11.711, 4.683, 10.399], [1.907, 1.942, 5.198], [11.679, 11.701, 6.136], [13.663, 11.182, 8.872], [9.918, 2.93, 4.6], [10.232, 6.856, 12.399], [10.33, 0.812, 8.637], [0.116, 1.528, 2.136], [6.839, 1.39, 3.041], [13.528, 1.667, 9.49], [7.376, 0.931, 10.146], [11.883, 0.748, 0.482], [12.051, 4.325, 1.235], [8.627, 13.541, 5.078]], "Se": [[6.304, 9.618, 0.925], [11.341, 11.161, 8.63], [5.094, 6.075, 1.89], [5.673, 7.082, 12.038], [5.243, 14.064, 9.935], [2.464, 7.567, 4.57], [8.675, 14.085, 2.696], [10.739, 0.004, 6.125], [12.611, 9.195, 11.894], [8.975, 11.172, 4.782], [6.2, 8.884, 4.765], [0.862, 6.26, 11.036], [10.404, 4.95, 2.937], [3.73, 4.192, 12.802], [3.711, 12.354, 1.622], [4.084, 11.058, 11.978], [3.303, 11.316, 4.954], [8.684, 6.892, 0.272], [12.362, 6.149, 13.829], [8.44, 9.505, 8.159], [0.07, 0.885, 13.986], [5.585, 5.708, 5.812], [0.165, 12.321, 6.843], [0.504, 12.242, 10.78], [8.746, 13.085, 10.027], [7.132, 6.17, 9.011], [0.606, 9.075, 8.593], [5.931, 12.158, 7.092], [9.848, 4.784, 6.437], [0.076, 3.919, 2.21], [4.137, 8.782, 7.981], [8.32, 2.289, 8.455], [8.42, 9.728, 11.695], [2.72, 0.78, 7.135], [2.624, 7.902, 0.018], [7.396, 3.068, 4.589], [13.774, 8.027, 2.379], [0.048, 11.603, 3.484], [3.547, 0.844, 13.123], [9.529, 4.71, 11.308], [12.116, 0.902, 11.226], [11.649, 6.715, 9.041], [2.074, 0.712, 3.156], [3.722, 4.799, 8.981], [13.566, 5.876, 5.395], [7.382, 2.208, 12.116], [10.642, 8.308, 4.746], [6.09, 2.549, 1.101], [1.287, 2.811, 10.312], [6.93, 12.939, 13.715], [5.123, 0.263, 4.289], [0.54, 11.284, 0.139], [11.967, 3.166, 8.446], [13.718, 1.967, 5.74], [10.817, 2.797, 14.045], [10.931, 10.279, 1.449], [10.706, 13.118, 13.667], [12.149, 0.682, 2.853], [2.949, 4.006, 5.032]]}}, "run_times": ["melt and quench on a learned NEP in LAMMPS, and an anneal on PET-MAD-S 1.6, 6 runs (100 atoms): 1,104 to 1,152 s each on 4 vCPUs (AMD EPYC).", "r²SCAN+rVV10 relaxation in VASP, 6 runs (100 atoms): 402 to 2,076 s each on 16 vCPUs (AMD EPYC, Intel Xeon).", "r²SCAN response to a field in VASP, 4 runs (100 atoms): 1,313 to 1,705 s each on 16 vCPUs (AMD EPYC).", "r²SCAN+rVV10 force constants in VASP, 4 runs (100 atoms): 468 to 787 s each on 16 vCPUs (AMD EPYC).", "r²SCAN+rVV10 elastic constants in VASP, 6 runs (100 atoms): 638 to 1,880 s each on 16 vCPUs (AMD EPYC, Intel Xeon).", "HSE06 levels in VASP, 4 runs (100 atoms): 142 to 211 s each on 16 vCPUs (AMD EPYC).", "r²SCAN optical spectrum in VASP, 4 runs (100 atoms): 346 to 645 s each on 16 vCPUs (AMD EPYC, Intel Xeon)."]}